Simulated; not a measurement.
{"property": "binding energies and charge levels of a defect pair", "host": "4H-SiC", "formula": "SiC", "space_group": "P6_3mc", "defect": "C on a site of Si next to C on a site of Si", "symbol": "C_Si–C_Si", "method": "The defects' values and the gaps are calculated by DFT, and not measured. The main ones are the hybrid HSE06's, with r²SCAN's beside them where those were obtained. The program is the DFT code, a plane-wave PAW code, at 420 eV, with one mean-value k-point in each supercell. In every functional the cell is held at r²SCAN's lattice, and the host's sites and the distances between them are r²SCAN's. At each charge r²SCAN relaxed many starts in the small cell (sites, bonds made or broken, spins and random moves), and the best of those in the main cell. HSE06 then relaxed the best few at the charges that might be stable, with further starts where a carrier might settle on one atom. In the main cell the lowest states' energies add r²SCAN's change from that k-point to a 2×2×2 mesh. Charged cells have Kumagai and Oba's correction (Phys. Rev. B 89, 195205), by our own code, with the static permittivity. Band edges are the perfect crystal's in the same functional, a hybrid's from a coarse mesh plus r²SCAN's change to a fine one, and they aren't shifted to the measured gap. As a check of the size, r²SCAN's lowest structures were relaxed again in the large cell. There is no spin–orbit coupling, dispersion term or vibrational energy. Each run's spin is collinear and fixed. Open shells with no net spin were tried only on dangling bonds in a covalent crystal, or where some moments had turned over by themselves. Holes on separate anions were mostly tried only with parallel spins, so their net spin is undecided.", "known_error": "Against 60 measured levels of pairs, most of them in Si and none a deep one in an oxide, this method's HSE06 missed by 0.09 eV on average and by at most 0.42, so close levels or spins may be in the wrong order, and 14 of the 60 came out metastable or at or beyond a band's edge. Against 18 measured binding energies HSE06 missed by 0.21 eV on average and by at most 0.74, nearly always binding too strongly. Other functionals' values weren't checked against measurements. Levels in wide-gap oxides and nitrides are probably less sure, since they move with the share of exact exchange. The large cell moved about 95% of r²SCAN's levels and bindings by 0.09 eV or less, though it tends to move a layered host's further. Searching 61 defects again, with three times the random moves, found a lower state in HSE06 for 5 of them, by 0.2 to 0.5 eV, and at 7 of 183 stable charges.", "definitions": "The two parts are nearest neighbours of their kinds of site, and an interstitial lies beside its partner or on an atom beside it. A binding energy is the separate parts' energy less the pair's, so it's positive where they attract. At a fixed charge the parts share it in the cheapest way that their counted states allow, which may leave a hole (h⁺) or an electron (e⁻) to the crystal. At a given Fermi level each has its own stable charge, and electrons come and go at that level. A neutral defect is the lowest of its neutral state and its charged ones with their carriers given to the crystal, at the band's edge or self-trapped. Each charge has the lowest sites, shape and spin that were found for it, so a level may join states on unlike sites. Levels are thermodynamic. Stable charges, structures and unlabelled values are HSE06's. A level at or just beyond an edge is of a localised state, and may lie inside the real gap, above all where HSE06's is too narrow. Another functional's values are for the same charges, from its own valence band, and may lie outside its own gap. They're left out where no such state was obtained in it, or its lowest isn't counted. A state isn't counted if a carrier has over 30% of its weight spread on the far half of the atoms, so shallow, hydrogen-like levels are missing, and such a donor or acceptor shows as charged across the gap. Nor is one in which the host breaks down at an extreme charge, by joining its anions with more holes than the parts bring or by further atoms leaving their sites, though most that have a milder charge's shape do count, as do most pairs with v_O at +2. Such states weren't searched in full. A state's energy is its cell's less the perfect cell's, with its electrons exchanged at the valence band's top and no reservoir for its atoms. Its nearest atoms are in Å from its middle. An atom's moment is the spin in its share of the cell, which can be a neighbour's dangling bond's. A small v is a vacancy.", "notes_with_values_in_HSE06_unless_they_name_another_method": [], "band_gap_eV": {"HSE06": 3.14, "r2SCAN": 2.6}, "binding_energies": {"at_fixed_charge": [{"reaction": "C_Si(0) + C_Si(0) + 2 h⁺ → C_Si–C_Si(+2)", "binding_eV": {"HSE06": 0.29}}, {"reaction": "C_Si(0) + C_Si(0) + h⁺ → C_Si–C_Si(+1)", "binding_eV": {"HSE06": 0.13}}, {"reaction": "C_Si(0) + C_Si(0) → C_Si–C_Si(0)", "binding_eV": {"HSE06": -0.1, "r2SCAN": -0.06, "r2SCAN_in_the_large_cell": -0.04}}], "by_fermi_level_in_HSE06": [{"fermi_level": "the valence band's top", "reaction": "C_Si(0) + C_Si(0) → C_Si–C_Si(+2) + 2 e⁻", "binding_eV": {"HSE06": 0.29}}, {"fermi_level": "mid-gap", "reaction": "C_Si(0) + C_Si(0) → C_Si–C_Si(0)", "binding_eV": {"HSE06": -0.1}}, {"fermi_level": "the conduction band's bottom", "reaction": "C_Si(0) + C_Si(0) → C_Si–C_Si(0)", "binding_eV": {"HSE06": -0.1}}], "between_neutral_defects_in_HSE06": {"binding_eV": {"HSE06": -0.1}, "with_their_carriers_in_the_crystal": []}}, "stable_charges_in_HSE06": [2, 1, 0], "charge_transition_levels": [{"transition": "(+2/+1)", "above_valence_band_eV": {"HSE06": 0.16, "r2SCAN": -0.32, "r2SCAN_in_the_large_cell": -0.32}, "below_conduction_band_in_HSE06_eV": 2.98}, {"transition": "(+1/0)", "above_valence_band_eV": {"HSE06": 0.23, "r2SCAN": -0.02, "r2SCAN_in_the_large_cell": -0.06}, "below_conduction_band_in_HSE06_eV": 2.91}], "parts_alone": {"C_Si": {"stable_charges_in_HSE06": [0], "charge_transition_levels": []}}, "states": [{"method": "HSE06, with r²SCAN's change to the finer mesh in its energy", "charge": 2, "stable_for_fermi_levels_eV": [0.0, 0.16], "net_spin_μB": 0, "structure": "One C lies 0.49 Å from a 4-fold site of Si, with 3 C at 1.51 to 1.52 Å. One C lies on a 4-fold site of Si, with 4 C at 1.48 to 1.73 Å. Those two atoms are 3.48 Å apart.", "energy_eV": {"HSE06": 778.139}, "of_which_Kumagai_Oba_correction_eV": 0.364, "nearest_atoms": ["C 0.83 1.53 0.04", "C -0.83 -1.53 -0.04", "C 0.45 -1.48 -0.78", "C -0.48 1.88 -0.63", "C 2.13 1.89 -0.64", "C 0.82 1.13 1.50", "C -2.09 -0.80 -0.66", "C -0.75 -1.58 1.56", "C -0.51 -3.06 -0.77"]}, {"method": "HSE06, with r²SCAN's change to the finer mesh in its energy", "charge": 1, "stable_for_fermi_levels_eV": [0.16, 0.23], "net_spin_μB": 1, "structure": "One C lies 0.46 Å from a 4-fold site of Si, with 3 C at 1.52 to 1.53 Å. One C lies on a 4-fold site of Si, with 4 C at 1.56 to 1.67 Å. Those two atoms are 3.53 Å apart. Its largest moments, in μB, are 0.68 on C.", "energy_eV": {"HSE06": 778.302}, "of_which_Kumagai_Oba_correction_eV": 0.035, "nearest_atoms": ["C 0.78 1.58 0.08", "C -0.78 -1.58 -0.08", "C 2.09 1.97 -0.59", "C -0.53 1.96 -0.58", "C 0.77 1.21 1.56", "C 0.54 -1.03 -0.70", "C -2.11 -0.76 -0.63", "C -0.79 -3.15 -0.64", "C -0.77 -1.53 1.59"], "next_state_found": {"method": "HSE06, with r²SCAN's change to the finer mesh in its energy", "higher_by_eV": {"HSE06": 0.09}, "net_spin_μB": 1, "structure": "One C lies on a 4-fold site of Si, with 4 C at 1.57 to 1.67 Å. One C lies 0.47 Å from a 4-fold site of Si, with 3 C at 1.52 to 1.53 Å. Those two atoms are 3.52 Å apart. Its largest moments, in μB, are 0.67 on C."}}, {"method": "HSE06, with r²SCAN's change to the finer mesh in its energy", "charge": 0, "stable_for_fermi_levels_eV": [0.23, 3.14], "net_spin_μB": 0, "structure": "One C lies on a 4-fold site of Si, with 4 C at 1.65 to 1.73 Å. One C lies on a 4-fold site of Si, with 4 C at 1.65 to 1.74 Å. Those two atoms are 2.96 Å apart.", "energy_eV": {"HSE06": 778.531}, "of_which_Kumagai_Oba_correction_eV": 0, "nearest_atoms": ["C -0.74 -1.28 0.00", "C 0.74 1.28 0.00", "C -0.57 2.10 -0.57", "C -2.10 -0.55 -0.56", "C 0.78 1.31 1.65", "C -0.75 -1.33 1.65", "C 2.13 2.06 -0.58", "C -0.73 -2.88 -0.58", "C 0.64 -0.37 -0.52"]}, {"method": "HSE06, with r²SCAN's change to the finer mesh in its energy", "charge": -1, "stable_for_fermi_levels_eV": null, "net_spin_μB": 1, "structure": "One C lies on a 4-fold site of Si, with 4 C at 1.65 to 1.67 Å. One C lies 0.56 Å from a 4-fold site of Si, with 3 C at 1.58 Å. Those two atoms are 2.63 Å apart. Its largest moments, in μB, are 0.56 on C.", "energy_eV": {"HSE06": 782.142}, "of_which_Kumagai_Oba_correction_eV": 0.294}, {"method": "HSE06, with r²SCAN's change to the finer mesh in its energy", "charge": -2, "stable_for_fermi_levels_eV": null, "net_spin_μB": 0, "structure": "One C lies 0.84 Å from a 4-fold site of Si, with 4 C at 1.55 to 1.67 Å. One C lies 0.84 Å from a 4-fold site of Si, with 4 C at 1.55 to 1.67 Å. Those two atoms are 1.67 Å apart.", "energy_eV": {"HSE06": 785.198}, "of_which_Kumagai_Oba_correction_eV": 0.831}], "search": {"charges_tried": [-4, -3, -2, -1, 0, 1, 2, 3, 4], "r2SCAN_relaxations_in_the_small_cell": 431, "r2SCAN_relaxations_in_the_main_cell": 45, "HSE06_relaxations": 16}, "host_crystal": {"lattice": "relaxed in r²SCAN", "primitive_cell_Å": ["3.0775 0.0000 0.0000", "-1.5388 2.6652 0.0000", "0.0000 0.0000 10.0765"], "atoms_Å": ["Si 0.0000 0.0000 10.0762", "Si 0.0000 0.0000 5.0380", "Si 0.0000 1.7768 2.5194", "Si 1.5388 0.8884 7.5577", "C 0.0000 0.0000 1.8885", "C 0.0000 0.0000 6.9268", "C 0.0000 1.7768 4.4143", "C 1.5388 0.8884 9.4526"], "static_permittivity_in_r2SCAN_xx_yy_zz": [9.7, 9.7, 10.4], "supercells": {"small": {"atoms": 96, "nearest_image_Å": 10.7}, "main": {"atoms": 160, "nearest_image_Å": 12.3, "matrix": [[0, 4, 0], [2, -1, -1], [-5, -2, 0]], "k_point": [0.188, 0.145, 0.25]}, "large": {"atoms": 320, "nearest_image_Å": 15.9}}}, "run_times": ["search of many r²SCAN relaxations, four at a time, in the small cell, 10 runs (96 atoms): 419 to 809 s each on 16 vCPUs (AMD EPYC).", "r²SCAN relaxation, in the main cell, 46 runs: 28 to 269 s each on 8 vCPUs (AMD EPYC, Intel Xeon).", "HSE06 band edges, in the primitive cell (8 atoms): 8 s on 32 vCPUs (AMD EPYC).", "r²SCAN band edges, in the primitive cell, 2 runs (8 atoms): 6 to 10 s each on 32 vCPUs (AMD EPYC).", "HSE06 relaxation, in the main cell, 17 runs: 5 to 13 s each on one H100.", "r²SCAN single point, in the main cell on 2×2×2 k-points, 25 runs: 29 to 417 s each on 16 vCPUs (AMD EPYC, Intel Xeon).", "r²SCAN single point, in the main cell, 9 runs: 24 to 54 s each on 8 vCPUs (AMD EPYC).", "r²SCAN relaxation, in the large cell: 31 s on 32 vCPUs (AMD EPYC).", "r²SCAN relaxation, in the large cell, 4 runs: 4 to 6 s each on one H100."]}